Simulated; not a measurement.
{"formula": "BaPdPtBi2", "space_group": "P2_1/m", "property": "band gap", "method": {"name": "HSE06, without phonons or spin–orbit coupling, but for the values that name the coupling", "program": "dft", "known_error": "In our tests HSE06 closed several narrow gaps, of up to 0.3 eV, and an optical one of 0.75 eV. A zero can also be false where the real crystal has a lower symmetry."}, "structure": {"cell": {"a": 5.007, "b": 4.834, "c": 10.748, "beta": 92.08}, "sites": [["Ba", "2e", 0.2382, 0.25, 0.2421], ["Pd", "2e", 0.2564, 0.25, 0.6256], ["Pt", "2e", 0.8225, 0.25, 0.0015], ["Bi", "2e", 0.3057, 0.25, 0.8841], ["Bi", "2e", 0.7498, 0.25, 0.503]], "relaxed_in": "r²SCAN+rVV10", "starting_structure": "a calculated one, made by putting other elements into a structure from the Materials Project or the Crystallography Open Database and relaxing it with the learned potential PET-OMat"}, "values": {"band_gap_eV": 0.0, "band_gap_with_spin_orbit_eV": 0.0}, "ground_state": {"method": "r²SCAN+rVV10", "program": "dft", "energy_above_hull_meV_per_atom": 23, "band_gap_eV": 0.0, "band_gap_with_spin_orbit_eV": 0.0, "magnetic_order": "none"}, "notes_on_the_results": {"notes": ["When HSE06 is made self-consistent with spin–orbit coupling, there is still no gap.", "The remaining notes are on the crystal's structure and ground state.", "The crystal lies 23 meV per atom above another structure of this formula, one from OQMD in space group P2_1/m too but with its atoms arranged differently."]}, "run_times": {"this_property": ["HSE06 single point with band energies (10 atoms, 64 k-points, bands at 9 k-points): 35 s on 16 vCPUs (AMD EPYC).", "r²SCAN+SOC single point with band energies (10 atoms, 100 k-points, with a search for the band edges over many further k-points): 29 s on 16 vCPUs (AMD EPYC).", "HSE06+SOC single point with band energies (10 atoms, 64 k-points, bands at 5 k-points): 4.6 min on 32 vCPUs (AMD EPYC).", "r²SCAN single point (10 atoms, 40 k-points): 9 s on 4 vCPUs (AMD EPYC).", "r²SCAN single point (10 atoms, 360 k-points): 13 s on 16 vCPUs (AMD EPYC).", "r²SCAN single point with band energies (10 atoms, 168 k-points, bands at 248 k-points): 16 s on 16 vCPUs (AMD EPYC).", "Together these used 2.9 vCPU-hours."]}}